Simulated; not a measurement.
{"formula": "SrAl2Sn2", "space_group": "P-3m1", "property": "relaxed structure and formation energy", "method": {"name": "r²SCAN", "program": "dft", "known_error": "On alloys and other crystals with few anions or none in our tests, it missed measured formation enthalpies by 0.05 eV per atom and volumes by 1.5% on average. Its competing phases and elements may have used any of our builds. Put on one zero, their energies agreed within 0.13 meV per atom in nine of ten, but about one magnetic run in fifty ended in another state."}, "notes": ["A learned potential took the relaxation's first steps, and DFT finished it. No distortion of lower symmetry was looked for, except any that an order of spins or orbitals brings, so the crystal may be unstable against one.", "The values with spin–orbit coupling rest on a further run, with no atom moved. All the others leave it out.", "The hull is built from a list of measured and predicted phases of these elements, in the same method. Most of those were relaxed by a learned potential and then loosely by DFT, which in a few left the potential's cell as it was.", "The states at the Fermi level are averaged over about 0.1 eV.", "The formation energy is relative to fcc Sr (ferromagnetic in r²SCAN, unlike the real metal; the moments lower that metal by about 8 meV per Sr atom), fcc Al and grey Sn.", "Our list of phases has no other structure of this formula, so none was compared.", "r²SCAN puts grey tin, the reference for Sn, about 0.1 eV per atom too far below white tin, the metal (against the real difference in Mehl et al., arXiv:2010.07168). So a metal's formation energy can be about 0.1 eV too high for each Sn atom, as our fit to measured intermetallics also finds, with a wide scatter. That changes its energy above the hull only where elemental Sn is a competing phase."], "values": {"formation_energy_eV_per_atom": -0.317, "energy_above_hull_meV_per_atom": 45, "cohesive_energy_eV_per_atom": 3.42, "band_gap_eV": 0.0, "states_at_fermi_level_per_eV_per_atom": 0.13, "unenhanced_sommerfeld_coefficient_mJ_per_K2_per_mol_of_atoms": 0.31, "density_g_per_cm3": 4.48, "volume_Å3_per_atom": 28.08, "magnetic_order": "none", "formation_energy_with_spin_orbit_eV_per_atom": -0.319, "band_gap_with_spin_orbit_eV": 0.0, "states_at_fermi_level_with_spin_orbit_per_eV_per_atom": 0.14, "dimensions_of_bonding": 3, "is_polar": false, "nearest_neighbours_Å": {"Al–Sn": 2.75, "Sr–Sn": 3.36}, "neighbours": {"Sr": "6 Sn at 3.36 Å [octahedron, angles 85 to 95°]", "Al": "4 Sn (3 at 2.75 and 1 at 2.82 Å) and 3 Al at 3.28 Å", "Sn": "4 Al (3 at 2.75 and 1 at 2.82 Å) and 3 Sr at 3.36 Å"}, "shortest_distances_of_other_pairs_Å": {"Sr–Al": 3.95}, "lowest_mixture_of_other_formulas": [{"formula": "SrSn2", "space_group": "P6_3mc", "share_of_atoms": 0.6, "formation_energy_eV_per_atom": -0.604, "structure_is_by_analogy": true}, {"formula": "Al", "share_of_atoms": 0.4}], "energy_above_that_mixture_meV_per_atom": 45}, "structure": {"cell": {"a": 4.532, "c": 7.893}, "sites": [["Sr", "1a", 0, 0, 0], ["Al", "2d", "1/3", "2/3", 0.3749], ["Sn", "2d", "1/3", "2/3", 0.7321]], "relaxed_in": "r²SCAN", "before_relaxation": {"source": "a calculated one from the Alexandria database", "space_group": "P-3m1", "cell": {"a": 4.573, "c": 7.861}, "sites": [["Sr", "1a", 0, 0, 0], ["Al", "2d", "1/3", "2/3", 0.3727], ["Sn", "2d", "1/3", "2/3", 0.7337]]}}, "notes_on_the_results": {"notes": ["The relaxed crystal is itself among the listed phases, one built by analogy with a form of SrAl₂Ge₂.", "No moments survive from a start with parallel spins.", "It has no gap, as the valence and conduction bands overlap, by at least 0.67 eV.", "With spin–orbit coupling it has no gap, as the valence and conduction bands overlap by at least 0.68 eV. Without it there is none, as they overlap by at least 0.67 eV. The two overlaps come from different k-points, so a change in them needn't all be the coupling's."]}, "run_times": {"relaxation_and_ground_state": ["The learned potential PET-MAD, first guess at the structure, which DFT may not use (5 atoms): 12 s on 4 vCPUs (AMD EPYC).", "r²SCAN single point, 4 runs (5 atoms): from 6 s (75 k-points, spin-polarised) to 10 s (847 k-points) on 4 vCPUs (AMD EPYC), summing to 31 s.", "r²SCAN relaxation (5 atoms, 320 k-points, 4 steps): 10 s on 4 vCPUs (AMD EPYC).", "r²SCAN single point with band energies, 2 runs (5 atoms, 375 k-points): 8 s (bands at 12 k-points) and 15 s (bands at 202 k-points) on 4 vCPUs (AMD EPYC).", "r²SCAN single point with band energies (5 atoms, 375 k-points, bands at 632 k-points): 12 s on 16 vCPUs (AMD EPYC).", "r²SCAN single point with density of states (5 atoms, 196 k-points, 1,568-point k-mesh for the density of states): 10 s on 4 vCPUs (AMD EPYC).", "r²SCAN+SOC single point with density of states (5 atoms, 196 k-points, 1,568-point k-mesh for the density of states): 11 s on 16 vCPUs (AMD EPYC).", "r²SCAN+SOC single point with band energies (5 atoms, 196 k-points, bands at 10 k-points): 13 s on 4 vCPUs (AMD EPYC).", "Together these used 13 vCPU-minutes."]}}